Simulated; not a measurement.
{"material": "ScPt on Si(001)", "family": "metallic compounds on silicon and germanium", "design": {"semiconductor": "Si", "face": "(001)", "contact": "ScPt"}, "name": "ScPt on Si(001)", "semiconductor": "Si", "semiconductor_face": "(001)", "contact": "ScPt", "contact_structure": "relaxed from COD 1523662", "contact_space_group": "Pm-3m", "spin": "none, so any magnetic order is left out", "terminating_element": null, "segregated_element": null, "method": "Periodic cells of alternating semiconductor and contact, each with two interfaces and its own orientation of the contact, which takes the strain. The learned potential PET-MAD chose each cell's endings and arrangement. Our DFT code then relaxed all but the semiconductor's middle in r²SCAN (PAW, 480 eV). A barrier joins r²SCAN's Fermi level to the bulk's HSE06 band edges through the electrostatic potential in that middle, with spin–orbit coupling in the valence edge. It and the interface energy are means of the cell's two interfaces. The interface energy is against the bulk semiconductor and the strained contact, whose strain energy is the learned potential's, at the chemical potentials given, which are in the middle of any range that is left free, and against the pure element for any added atoms. That with no reservoir has each cell at the potentials that favour it least, of those that the two crystals allow. A relaxation has settled once its forces are under 0.12 eV/Å and the next step promises under 0.03 eV, or once they are under 0.35 eV/Å and two steps have gained under 0.03 eV.", "check_against_measurements": {"summary": "This method failed its comparison with measurements on such contacts. Against published barriers of 12 compound contacts on Si and Ge, half of them sputtered nitrides and most with one reading, it was 0.30 eV off (root mean square). The difference between two contacts was 0.36 eV off, which is worse than the 0.26 eV of predicting none, and had the right sign in only 7 of 18 pairs that differ by 0.2 eV or more. Three of the nitrides, including the worst miss, had an amorphous layer at the interface, which the calculation lacks, but it fails without them too. SiGe and interface energies are unchecked. So these values are this method's, and aren't known to be a real contact's.", "properties": {}}, "notes": ["every interface is clean and at 0 K; the search lets the outer 3 to 4 Å of each crystal mix, which for a reactive metal can take up most or all of the contact, as that may be only 11 Å thick", "the search is short and can miss the lowest arrangement, and the barriers have no image lowering or band bending", "the k-mesh is shifted to leave out the zone's centre, so states at a band's very edge aren't sampled; a negative barrier means that the Fermi level lies in the band, and its size is rough", "VASP supplied the band edges' small steps from the k-mesh to the true extrema, and the spin–orbit shift"], "caution": "Some of these results are doubtful; see the notes after them.", "electron_barrier_eV": 0.28, "hole_barrier_eV": 0.83, "hse06_band_gap_eV": 1.12, "interface_energy_J_per_m2": 0.42, "interface_energy_with_no_reservoir_J_per_m2": 0.71, "values_are": "means over the cells", "cells_without_a_result": 0, "barrier_standard_error_eV": 0.07, "barrier_standard_error_is": "from the 0.14 eV by which such a contact's cells usually scatter", "chemical_potentials_against_the_elements_eV": {"Si": 0.0, "Sc": -1.32, "Pt": -1.32}, "cells": [{"contact_face": "(111)", "contact_strains_percent": [-0.6, -4.4], "area_angstrom2": 88.8, "formula": "Pt36Sc32Si105", "electron_barrier_eV": 0.38, "hole_barrier_eV": 0.74, "interface_energy_J_per_m2": 0.18, "k_mesh": [4, 2, 1], "largest_force_eV_per_angstrom": 0.117, "relaxation_settled": true, "thickest_mixed_layer_angstrom": 2.2, "contact_atoms": 68, "contact_atoms_over_3.6_angstrom_from_the_semiconductors": 36, "structure_from_the_learned_potential": {"lattice_angstrom": [[-7.693, 0.0, 0.0], [-3.846, -11.539, 0.0], [-1.243, 1.638, 36.839]], "species": ["Sc", "Sc", "Sc", "Sc", "Sc", "Pt", "Pt", "Pt", "Pt", "Pt", "Sc", "Sc", "Sc", "Sc", "Sc", "Pt", "Pt", "Si", "Pt", "Si", "Pt", "Si", "Pt", "Si", "Pt", "Sc", "Si", "Si", "Si", "Si", "Si", "Si", "Si", "Si", "Si", "Si", "Si", "Si", "Si", "Si", "Si", "Si", "Si", "Si", "Si", "Si", "Si", "Si", "Si", "Si", "Si", "Si", "Si", "Si", "Si", "Si", "Si", "Si", "Si", "Si", "Si", "Si", "Si", "Si", "Si", "Si", "Si", "Si", "Si", "Si", "Si", "Si", "Si", "Si", "Si", "Si", "Si", "Si", "Si", "Si", "Si", "Si", "Si", "Si", "Si", "Si", "Si", "Si", "Si", "Si", "Si", "Si", "Si", "Si", "Si", "Si", "Si", "Si", "Si", "Si", "Si", "Si", "Si", "Si", "Si", "Si", "Si", "Si", "Si", "Si", "Si", "Si", "Si", "Si", "Si", "Si", "Si", "Si", "Si", "Si", "Si", "Si", "Sc", "Pt", "Pt", "Si", "Si", "Si", "Pt", "Si", "Pt", "Pt", "Si", "Sc", "Sc", "Sc", "Sc", "Sc", "Pt", "Pt", "Pt", "Pt", "Pt", "Sc", "Sc", "Sc", "Sc", "Sc", "Pt", "Pt", "Pt", "Pt", "Pt", "Sc", "Sc", "Sc", "Sc", "Sc", "Pt", "Pt", "Pt", "Pt", "Pt", "Sc", "Sc", "Sc", "Sc", "Sc", "Pt", "Pt", "Pt", "Pt", "Pt"], "cartesian_positions_angstrom": [[-7.173, -9.822, -15.65], [-7.007, -0.555, -15.295], [-3.218, -2.95, -15.47], [-7.134, -5.284, -15.543], [-3.301, -7.533, -15.276], [-8.357, -7.58, -14.811], [-4.713, -9.876, -14.746], [-4.364, -0.513, -14.631], [-4.654, -5.115, -14.588], [-8.353, -3.116, -14.522], [-1.822, -0.798, -13.517], [-5.733, -2.719, -13.292], [-5.862, -7.54, -13.36], [-9.565, -9.7, -13.3], [-1.897, -5.476, -13.241], [-6.943, -10.149, -12.563], [-6.913, -4.99, -12.484], [-4.433, -9.949, -12.327], [-3.087, -3.017, -12.195], [-4.472, -5.099, -12.123], [-3.493, -7.605, -12.074], [-8.342, -3.079, -12.003], [-7.027, -0.482, -11.993], [-4.494, -0.536, -12.023], [-8.156, -7.595, -12.025], [-1.938, 0.029, -10.508], [-7.664, -5.98, -10.39], [-7.728, -9.235, -10.398], [-3.835, -1.996, -10.198], [-3.861, -6.269, -10.096], [-7.607, -1.904, -10.136], [-3.874, -9.018, -10.131], [-9.563, -5.766, -8.948], [-9.596, -9.591, -8.963], [-5.828, -5.866, -8.877], [-5.852, -9.405, -8.832], [-5.719, -2.029, -8.807], [-1.897, -1.934, -8.761], [-5.761, 0.004, -7.57], [-9.571, -7.687, -7.532], [-5.778, -11.451, -7.498], [-1.919, -3.899, -7.485], [-5.763, -3.937, -7.486], [-5.809, -7.632, -7.353], [-7.736, -7.692, -6.072], [-7.683, -3.86, -6.124], [-3.804, -7.689, -6.126], [-3.846, -3.864, -6.122], [-3.868, 0.017, -6.146], [0.022, 0.016, -6.157], [-7.693, -5.77, -4.76], [-7.693, -1.923, -4.76], [-3.846, -5.77, -4.76], [-3.846, -1.923, -4.76], [-7.693, -9.616, -4.76], [-3.846, -9.616, -4.76], [-5.77, -9.616, -3.4], [-5.77, -5.77, -3.4], [-9.616, -9.616, -3.4], [-1.923, -5.77, -3.4], [-1.923, -1.923, -3.4], [-5.77, -1.923, -3.4], [-5.77, -7.693, -2.04], [-5.77, -3.846, -2.04], [-9.616, -7.693, -2.04], [-1.923, -3.846, -2.04], [-1.923, 0.0, -2.04], [-5.77, 0.0, -2.04], [0.0, 0.0, -0.68], [-3.846, -7.693, -0.68], [-3.846, 0.0, -0.68], [-7.693, -7.693, -0.68], [-7.693, -3.846, -0.68], [-3.846, -3.846, -0.68], [-3.846, -9.616, 0.68], [-3.846, -5.77, 0.68], [-7.693, -9.616, 0.68], [-7.693, -5.77, 0.68], [-7.693, -1.923, 0.68], [-3.846, -1.923, 0.68], [-5.77, -1.923, 2.04], [-9.616, -9.616, 2.04], [-1.923, -1.923, 2.04], [-5.77, -9.616, 2.04], [-5.77, -5.77, 2.04], [-1.923, -5.77, 2.04], [-5.77, 0.0, 3.4], [-9.616, -7.693, 3.4], [-1.923, 0.0, 3.4], [-5.77, -7.693, 3.4], [-5.77, -3.846, 3.4], [-1.923, -3.846, 3.4], [-3.846, -3.846, 4.76], [-3.846, 0.0, 4.76], [-7.693, -3.846, 4.76], [0.0, 0.0, 4.76], [-3.846, -7.693, 4.76], [-7.693, -7.693, 4.76], [-3.871, -1.933, 6.146], [-7.689, -9.6, 6.152], [-7.678, -1.914, 6.141], [-3.83, -9.61, 6.154], [-3.889, -5.776, 6.044], [-7.681, -5.785, 6.113], [-1.99, -5.854, 7.353], [-5.732, -5.819, 7.458], [-1.926, -1.955, 7.493], [-9.6, -9.554, 7.541], [-5.757, -9.57, 7.536], [-5.777, -1.894, 7.551], [-2.051, -4.017, 8.741], [-5.874, -3.908, 8.806], [-5.711, -11.521, 8.864], [-9.453, -11.456, 8.896], [-9.681, -7.605, 8.907], [-5.677, -7.665, 8.955], [-7.77, -4.59, 10.056], [-7.69, -7.084, 10.04], [-7.534, -0.122, 10.162], [-4.008, -3.912, 10.181], [-3.742, -0.022, 10.396], [-3.791, -7.442, 10.465], [-1.721, -2.091, 10.519], [-4.414, -1.929, 11.662], [-4.463, -5.59, 11.849], [-6.978, -1.672, 12.024], [-6.616, -10.255, 12.26], [-10.486, -8.847, 12.333], [-8.075, -8.233, 12.128], [-6.929, -5.932, 12.218], [-8.226, -3.839, 12.309], [-4.237, -10.906, 12.342], [-2.999, -3.728, 12.528], [-9.15, -11.142, 13.031], [-5.343, -8.022, 13.124], [-9.74, -6.191, 13.208], [-5.688, -3.62, 13.513], [-2.083, -1.3, 13.536], [-7.071, -10.706, 14.731], [-7.092, -1.251, 14.63], [-3.241, -8.099, 14.757], [-7.112, -5.854, 14.646], [-3.358, -3.559, 14.936], [-8.303, -8.328, 15.123], [-4.388, -10.479, 15.304], [-4.49, -5.905, 15.606], [-8.426, -3.638, 15.379], [-4.551, -1.286, 15.734], [-9.595, -10.441, 16.414], [-5.832, -8.263, 16.125], [-9.57, -6.005, 16.344], [-5.901, -3.585, 16.402], [-1.88, -1.328, 16.392], [-3.278, -3.659, 17.637], [-7.105, -1.151, 17.484], [-6.84, -10.533, 17.482], [-3.361, -8.262, 17.526], [-6.972, -5.951, 17.433], [-4.418, -1.231, 18.527], [-4.446, -10.55, 18.877], [-8.33, -8.242, 17.93], [-4.518, -5.872, 18.812], [-8.326, -3.636, 18.115], [-9.554, -5.972, 19.257], [-5.889, -3.506, 19.404], [-1.834, -1.408, 19.468], [-9.502, -10.431, 19.36], [-5.902, -8.212, 19.346], [-3.311, -3.653, 20.623], [-7.037, -1.178, 20.669], [-6.952, -10.609, 20.51], [-3.346, -8.162, 20.542], [-7.024, -5.872, 20.511]]}, "structure_relaxed_in_r2scan": {"lattice_angstrom": [[-7.693, 0.0, 0.0], [-3.846, -11.539, 0.0], [-1.038, 1.943, 36.951]], "species": ["Sc", "Sc", "Sc", "Sc", "Sc", "Pt", "Pt", "Pt", "Pt", "Pt", "Sc", "Sc", "Sc", "Sc", "Sc", "Pt", "Pt", "Si", "Pt", "Si", "Pt", "Si", "Pt", "Si", "Pt", "Sc", "Si", "Si", "Si", "Si", "Si", "Si", "Si", "Si", "Si", "Si", "Si", "Si", "Si", "Si", "Si", "Si", "Si", "Si", "Si", "Si", "Si", "Si", "Si", "Si", "Si", "Si", "Si", "Si", "Si", "Si", "Si", "Si", "Si", "Si", "Si", "Si", "Si", "Si", "Si", "Si", "Si", "Si", "Si", "Si", "Si", "Si", "Si", "Si", "Si", "Si", "Si", "Si", "Si", "Si", "Si", "Si", "Si", "Si", "Si", "Si", "Si", "Si", "Si", "Si", "Si", "Si", "Si", "Si", "Si", "Si", "Si", "Si", "Si", "Si", "Si", "Si", "Si", "Si", "Si", "Si", "Si", "Si", "Si", "Si", "Si", "Si", "Si", "Si", "Si", "Si", "Si", "Si", "Si", "Si", "Si", "Si", "Sc", "Pt", "Pt", "Si", "Si", "Si", "Pt", "Si", "Pt", "Pt", "Si", "Sc", "Sc", "Sc", "Sc", "Sc", "Pt", "Pt", "Pt", "Pt", "Pt", "Sc", "Sc", "Sc", "Sc", "Sc", "Pt", "Pt", "Pt", "Pt", "Pt", "Sc", "Sc", "Sc", "Sc", "Sc", "Pt", "Pt", "Pt", "Pt", "Pt", "Sc", "Sc", "Sc", "Sc", "Sc", "Pt", "Pt", "Pt", "Pt", "Pt"], "cartesian_positions_angstrom": [[-7.144, -9.877, -15.612], [-6.982, -0.552, -15.324], [-3.221, -2.964, -15.47], [-7.096, -5.286, -15.545], [-3.308, -7.507, -15.371], [-8.339, -7.609, -14.776], [-4.647, -9.819, -14.754], [-4.348, -0.574, -14.451], [-4.606, -5.096, -14.502], [-8.404, -3.152, -14.458], [-1.764, -0.78, -13.485], [-5.803, -2.731, -13.296], [-5.913, -7.542, -13.395], [-9.574, -9.675, -13.354], [-1.916, -5.523, -13.317], [-6.973, -10.149, -12.503], [-6.958, -5.01, -12.426], [-4.474, -9.9, -12.332], [-3.153, -3.105, -12.356], [-4.549, -5.127, -12.061], [-3.492, -7.618, -12.121], [-8.455, -3.2, -11.969], [-7.013, -0.405, -12.007], [-4.536, -0.499, -11.956], [-8.149, -7.606, -11.977], [-1.837, 0.166, -10.447], [-7.667, -5.998, -10.344], [-7.733, -9.222, -10.35], [-3.774, -2.044, -10.309], [-3.869, -6.348, -10.086], [-7.597, -1.9, -10.228], [-3.898, -8.964, -10.118], [-9.574, -5.768, -8.946], [-9.617, -9.604, -8.957], [-5.819, -5.867, -8.857], [-5.874, -9.372, -8.762], [-5.679, -2.032, -8.89], [-1.874, -1.938, -8.821], [-5.772, -0.016, -7.59], [-9.574, -7.691, -7.531], [-5.785, -11.472, -7.493], [-1.925, -3.893, -7.502], [-5.755, -3.911, -7.518], [-5.802, -7.601, -7.303], [-7.747, -7.692, -6.062], [-7.679, -3.854, -6.141], [-3.788, -7.69, -6.113], [-3.85, -3.852, -6.128], [-3.88, 0.007, -6.153], [0.019, 0.006, -6.161], [-7.693, -5.77, -4.76], [-7.693, -1.923, -4.76], [-3.846, -5.77, -4.76], [-3.846, -1.923, -4.76], [-7.693, -9.616, -4.76], [-3.846, -9.616, -4.76], [-5.77, -9.616, -3.4], [-5.77, -5.77, -3.4], [-9.616, -9.616, -3.4], [-1.923, -5.77, -3.4], [-1.923, -1.923, -3.4], [-5.77, -1.923, -3.4], [-5.77, -7.693, -2.04], [-5.77, -3.846, -2.04], [-9.616, -7.693, -2.04], [-1.923, -3.846, -2.04], [-1.923, 0.0, -2.04], [-5.77, 0.0, -2.04], [0.0, 0.0, -0.68], [-3.846, -7.693, -0.68], [-3.846, 0.0, -0.68], [-7.693, -7.693, -0.68], [-7.693, -3.846, -0.68], [-3.846, -3.846, -0.68], [-3.846, -9.616, 0.68], [-3.846, -5.77, 0.68], [-7.693, -9.616, 0.68], [-7.693, -5.77, 0.68], [-7.693, -1.923, 0.68], [-3.846, -1.923, 0.68], [-5.77, -1.923, 2.04], [-9.616, -9.616, 2.04], [-1.923, -1.923, 2.04], [-5.77, -9.616, 2.04], [-5.77, -5.77, 2.04], [-1.923, -5.77, 2.04], [-5.77, 0.0, 3.4], [-9.616, -7.693, 3.4], [-1.923, 0.0, 3.4], [-5.77, -7.693, 3.4], [-5.77, -3.846, 3.4], [-1.923, -3.846, 3.4], [-3.846, -3.846, 4.76], [-3.846, 0.0, 4.76], [-7.693, -3.846, 4.76], [0.0, 0.0, 4.76], [-3.846, -7.693, 4.76], [-7.693, -7.693, 4.76], [-3.87, -1.938, 6.154], [-7.682, -9.601, 6.154], [-7.67, -1.927, 6.146], [-3.826, -9.606, 6.145], [-3.894, -5.774, 6.056], [-7.676, -5.782, 6.106], [-1.975, -5.865, 7.349], [-5.749, -5.793, 7.472], [-1.917, -1.987, 7.493], [-9.603, -9.548, 7.532], [-5.744, -9.536, 7.536], [-5.775, -1.9, 7.571], [-2.09, -4.06, 8.777], [-5.874, -3.9, 8.852], [-5.663, -11.524, 8.808], [-9.486, -11.444, 8.889], [-9.686, -7.604, 8.908], [-5.732, -7.631, 8.978], [-7.785, -4.573, 10.118], [-7.737, -7.057, 10.122], [-7.544, -0.021, 10.246], [-4.026, -3.95, 10.276], [-3.683, -0.03, 10.275], [-3.824, -7.342, 10.432], [-1.669, -2.116, 10.468], [-4.254, -1.882, 11.677], [-4.282, -5.594, 11.995], [-6.832, -1.618, 11.883], [-6.557, -9.984, 11.824], [-10.426, -8.509, 12.417], [-7.99, -8.058, 12.257], [-6.736, -5.779, 12.315], [-8.11, -3.68, 12.351], [-4.26, -10.517, 12.3], [-2.884, -3.639, 12.622], [-9.056, -10.924, 12.633], [-5.376, -7.931, 13.32], [-9.488, -5.968, 13.369], [-5.617, -3.444, 13.583], [-1.985, -1.063, 13.437], [-6.792, -10.228, 14.25], [-7.082, -1.19, 14.361], [-3.124, -7.761, 14.783], [-7.083, -5.694, 14.714], [-3.311, -3.088, 14.933], [-8.271, -8.253, 15.44], [-4.108, -10.293, 15.3], [-4.346, -5.564, 15.617], [-8.315, -3.417, 15.537], [-4.562, -0.714, 15.523], [-9.544, -10.196, 16.94], [-5.682, -8.036, 16.108], [-9.462, -5.786, 16.548], [-5.711, -3.22, 16.56], [-1.845, -0.946, 16.236], [-3.068, -3.301, 17.637], [-7.086, -0.956, 17.494], [-6.628, -10.229, 17.449], [-3.28, -7.967, 17.592], [-6.805, -5.731, 17.482], [-4.269, -0.942, 18.248], [-4.271, -10.287, 18.97], [-8.187, -7.974, 18.283], [-4.361, -5.503, 18.816], [-8.126, -3.434, 18.341], [-9.422, -5.669, 19.399], [-5.639, -3.15, 19.488], [-1.752, -1.063, 19.559], [-9.318, -10.306, 19.588], [-5.678, -7.925, 19.453], [-3.033, -3.322, 20.655], [-6.868, -0.946, 20.824], [-6.745, -10.276, 20.684], [-3.078, -7.879, 20.584], [-6.839, -5.594, 20.529]]}}, {"contact_face": "(110)", "contact_strains_percent": [1.4, -4.4], "area_angstrom2": 88.8, "formula": "Pt37Sc37Si101", "electron_barrier_eV": 0.29, "hole_barrier_eV": 0.83, "interface_energy_J_per_m2": 0.58, "k_mesh": [6, 2, 1], "largest_force_eV_per_angstrom": 0.074, "relaxation_settled": true, "thickest_mixed_layer_angstrom": 2.6, "contact_atoms": 74, "contact_atoms_over_3.6_angstrom_from_the_semiconductors": 43, "structure_from_the_learned_potential": {"lattice_angstrom": [[3.846, 3.846, 0.0], [-11.539, 11.539, 0.0], [-1.777, 3.033, 37.468]], "species": ["Sc", "Sc", "Sc", "Sc", "Sc", "Sc", "Pt", "Pt", "Pt", "Pt", "Pt", "Pt", "Pt", "Pt", "Pt", "Pt", "Pt", "Pt", "Sc", "Sc", "Sc", "Sc", "Sc", "Sc", "Si", "Si", "Si", "Si", "Si", "Pt", "Sc", "Si", "Si", "Si", "Si", "Si", "Si", "Si", "Si", "Si", "Si", "Si", "Si", "Si", "Si", "Si", "Si", "Si", "Si", "Si", "Si", "Si", "Si", "Si", "Si", "Si", "Si", "Si", "Si", "Si", "Si", "Si", "Si", "Si", "Si", "Si", "Si", "Si", "Si", "Si", "Si", "Si", "Si", "Si", "Si", "Si", "Si", "Si", "Si", "Si", "Si", "Si", "Si", "Si", "Si", "Si", "Si", "Si", "Si", "Si", "Si", "Si", "Si", "Si", "Si", "Si", "Si", "Si", "Si", "Si", "Si", "Si", "Si", "Si", "Si", "Si", "Si", "Si", "Si", "Si", "Si", "Si", "Si", "Si", "Si", "Si", "Si", "Si", "Si", "Si", "Si", "Sc", "Si", "Si", "Si", "Si", "Si", "Sc", "Pt", "Pt", "Sc", "Sc", "Sc", "Sc", "Pt", "Pt", "Pt", "Pt", "Si", "Pt", "Pt", "Pt", "Sc", "Sc", "Pt", "Pt", "Sc", "Sc", "Sc", "Sc", "Pt", "Sc", "Pt", "Sc", "Pt", "Sc", "Pt", "Sc", "Pt", "Sc", "Pt", "Sc", "Pt", "Sc", "Pt", "Sc", "Pt", "Sc", "Pt", "Sc", "Pt", "Sc", "Pt", "Sc", "Pt"], "cartesian_positions_angstrom": [[-2.185, 7.419, -16.224], [-8.492, 12.858, -15.968], [-5.372, 12.098, -16.013], [-5.744, 8.043, -16.012], [1.014, 6.779, -16.029], [0.143, 2.13, -15.418], [-10.413, 10.86, -15.557], [-4.238, 5.681, -15.944], [-3.703, 9.843, -16.028], [-0.989, 4.918, -15.68], [-7.379, 10.25, -15.683], [2.021, 4.151, -15.361], [-0.677, 7.393, -13.977], [-9.717, 12.737, -13.541], [-7.625, 7.993, -13.833], [-6.924, 12.398, -13.783], [-3.814, 7.854, -13.949], [-1.544, 3.08, -13.488], [-2.688, 5.508, -13.422], [-5.554, 9.82, -13.364], [-2.038, 9.871, -13.501], [-8.769, 10.317, -13.168], [0.44, 5.014, -13.181], [3.376, 3.382, -12.945], [0.363, 2.337, -12.186], [-0.824, 7.722, -11.638], [-3.361, 7.847, -11.588], [-6.874, 11.915, -11.463], [-4.336, 11.734, -11.488], [1.331, 4.067, -10.828], [-1.774, 3.577, -10.779], [-3.858, 5.84, -10.358], [-0.068, 1.04, -10.242], [-7.679, 9.872, -10.24], [-3.855, 9.744, -10.235], [-0.208, 5.836, -10.292], [-7.624, 13.804, -10.131], [-9.639, 13.36, -8.932], [-5.756, 5.857, -8.905], [-5.765, 9.644, -8.863], [1.874, 5.6, -8.834], [-2.018, 5.759, -8.825], [-9.557, 9.754, -8.776], [-1.95, 7.742, -7.53], [-5.739, 11.588, -7.517], [-5.766, 7.73, -7.486], [-1.932, 3.797, -7.514], [1.876, 3.714, -7.463], [-9.565, 11.589, -7.386], [-7.688, 7.695, -6.125], [-7.634, 11.555, -6.099], [-3.869, 3.833, -6.155], [-3.848, 7.707, -6.127], [-11.545, 11.537, -6.117], [-0.028, 3.832, -6.117], [-7.693, 9.616, -4.76], [-7.693, 13.462, -4.76], [-3.846, 5.77, -4.76], [-3.846, 9.616, -4.76], [0.0, 1.923, -4.76], [0.0, 5.77, -4.76], [-5.77, 5.77, -3.4], [-5.77, 9.616, -3.4], [-1.923, 1.923, -3.4], [-1.923, 5.77, -3.4], [-9.616, 9.616, -3.4], [-9.616, 13.462, -3.4], [-5.77, 7.693, -2.04], [-5.77, 11.539, -2.04], [-1.923, 3.846, -2.04], [-1.923, 7.693, -2.04], [-9.616, 11.539, -2.04], [1.923, 3.846, -2.04], [-3.846, 3.846, -0.68], [-3.846, 7.693, -0.68], [-11.539, 11.539, -0.68], [0.0, 3.846, -0.68], [-7.693, 7.693, -0.68], [-7.693, 11.539, -0.68], [-3.846, 5.77, 0.68], [-3.846, 9.616, 0.68], [0.0, 1.923, 0.68], [0.0, 5.77, 0.68], [-7.693, 9.616, 0.68], [-7.693, 13.462, 0.68], [-1.923, 1.923, 2.04], [-1.923, 5.77, 2.04], [-9.616, 9.616, 2.04], [-9.616, 13.462, 2.04], [-5.77, 5.77, 2.04], [-5.77, 9.616, 2.04], [-1.923, 3.846, 3.4], [-1.923, 7.693, 3.4], [-9.616, 11.539, 3.4], [1.923, 3.846, 3.4], [-5.77, 7.693, 3.4], [-5.77, 11.539, 3.4], [-11.539, 11.539, 4.76], [0.0, 3.846, 4.76], [-7.693, 7.693, 4.76], [-7.693, 11.539, 4.76], [-3.846, 3.846, 4.76], [-3.846, 7.693, 4.76], [0.02, 1.922, 6.142], [0.013, 5.768, 6.057], [-7.686, 9.608, 6.142], [-7.69, 13.475, 6.12], [-3.889, 5.781, 6.145], [-3.879, 9.6, 6.133], [-1.889, 5.796, 7.382], [1.894, 5.754, 7.434], [-9.577, 13.482, 7.519], [-5.77, 13.516, 7.48], [-5.844, 5.762, 7.544], [-5.776, 9.464, 7.539], [-1.934, 3.875, 8.69], [1.887, 3.888, 8.868], [-9.648, 11.582, 8.933], [-1.857, 7.633, 8.85], [-5.777, 11.515, 8.676], [-5.817, 7.533, 9.143], [-4.341, 9.666, 10.161], [-7.755, 15.678, 10.286], [-3.664, 6.891, 10.156], [-3.751, 4.11, 10.131], [-0.127, 3.65, 10.084], [-7.574, 11.675, 10.152], [-4.944, 12.798, 10.911], [-6.488, 7.889, 11.468], [-7.527, 13.618, 11.552], [-1.698, 5.308, 11.865], [1.593, 4.349, 11.978], [-5.147, 5.536, 12.127], [-9.604, 11.859, 12.161], [-3.506, 7.853, 12.347], [-6.611, 10.681, 12.093], [0.419, 6.969, 12.307], [-0.159, 2.204, 11.963], [-4.147, 10.262, 12.785], [3.513, 3.918, 13.877], [-3.27, 5.455, 14.251], [-0.107, 4.69, 14.154], [-7.483, 9.002, 14.228], [-6.966, 12.829, 14.098], [-2.46, 9.647, 14.603], [-5.358, 10.705, 14.781], [-1.205, 7.201, 14.534], [-1.765, 2.558, 14.45], [1.409, 2.295, 14.542], [-4.565, 7.918, 14.845], [-9.126, 11.178, 14.718], [-7.48, 11.18, 16.787], [-5.379, 12.876, 16.764], [-3.825, 10.48, 16.972], [-6.135, 8.898, 16.896], [-11.065, 11.283, 16.582], [-9.258, 13.332, 17.093], [-1.726, 4.902, 16.687], [0.197, 6.878, 17.095], [1.277, 4.36, 16.8], [-0.676, 2.388, 17.114], [-4.746, 5.557, 16.856], [-2.796, 7.448, 16.959], [-7.719, 8.929, 19.152], [-5.726, 10.8, 19.158], [-4.627, 8.013, 19.057], [-2.352, 9.571, 19.165], [-7.286, 13.095, 19.11], [-9.292, 11.164, 19.11], [-2.112, 2.823, 19.525], [-0.179, 4.641, 19.09], [0.916, 2.051, 19.38], [2.831, 3.978, 19.099], [-1.353, 7.135, 19.49], [-3.214, 5.28, 19.096]]}, "structure_relaxed_in_r2scan": {"lattice_angstrom": [[3.846, 3.846, 0.0], [-11.539, 11.539, 0.0], [-1.759, 2.989, 37.5]], "species": ["Sc", "Sc", "Sc", "Sc", "Sc", "Sc", "Pt", "Pt", "Pt", "Pt", "Pt", "Pt", "Pt", "Pt", "Pt", "Pt", "Pt", "Pt", "Sc", "Sc", "Sc", "Sc", "Sc", "Sc", "Si", "Si", "Si", "Si", "Si", "Pt", "Sc", "Si", "Si", "Si", "Si", "Si", "Si", "Si", "Si", "Si", "Si", "Si", "Si", "Si", "Si", "Si", "Si", "Si", "Si", "Si", "Si", "Si", "Si", "Si", "Si", "Si", "Si", "Si", "Si", "Si", "Si", "Si", "Si", "Si", "Si", "Si", "Si", "Si", "Si", "Si", "Si", "Si", "Si", "Si", "Si", "Si", "Si", "Si", "Si", "Si", "Si", "Si", "Si", "Si", "Si", "Si", "Si", "Si", "Si", "Si", "Si", "Si", "Si", "Si", "Si", "Si", "Si", "Si", "Si", "Si", "Si", "Si", "Si", "Si", "Si", "Si", "Si", "Si", "Si", "Si", "Si", "Si", "Si", "Si", "Si", "Si", "Si", "Si", "Si", "Si", "Si", "Sc", "Si", "Si", "Si", "Si", "Si", "Sc", "Pt", "Pt", "Sc", "Sc", "Sc", "Sc", "Pt", "Pt", "Pt", "Pt", "Si", "Pt", "Pt", "Pt", "Sc", "Sc", "Pt", "Pt", "Sc", "Sc", "Sc", "Sc", "Pt", "Sc", "Pt", "Sc", "Pt", "Sc", "Pt", "Sc", "Pt", "Sc", "Pt", "Sc", "Pt", "Sc", "Pt", "Sc", "Pt", "Sc", "Pt", "Sc", "Pt", "Sc", "Pt", "Sc", "Pt"], "cartesian_positions_angstrom": [[-2.233, 7.415, -16.217], [-8.466, 12.882, -15.938], [-5.333, 12.147, -16.032], [-5.722, 8.003, -16.047], [1.004, 6.788, -16.024], [0.14, 2.113, -15.51], [-10.381, 10.866, -15.602], [-4.245, 5.64, -15.98], [-3.74, 9.859, -16.021], [-0.968, 4.917, -15.706], [-7.32, 10.263, -15.786], [2.031, 4.127, -15.317], [-0.696, 7.412, -13.972], [-9.756, 12.753, -13.553], [-7.59, 8.023, -13.83], [-6.886, 12.376, -13.78], [-3.825, 7.846, -13.919], [-1.499, 3.083, -13.494], [-2.677, 5.483, -13.454], [-5.535, 9.841, -13.435], [-2.035, 9.856, -13.541], [-8.756, 10.35, -13.224], [0.435, 5.044, -13.177], [3.391, 3.36, -12.917], [0.375, 2.364, -12.146], [-0.853, 7.689, -11.628], [-3.325, 7.818, -11.558], [-6.867, 11.882, -11.445], [-4.359, 11.723, -11.493], [1.367, 4.099, -10.8], [-1.787, 3.578, -10.787], [-3.834, 5.808, -10.349], [-0.078, 1.059, -10.23], [-7.701, 9.86, -10.242], [-3.857, 9.736, -10.229], [-0.197, 5.825, -10.271], [-7.645, 13.777, -10.13], [-9.654, 13.351, -8.917], [-5.746, 5.843, -8.906], [-5.778, 9.635, -8.874], [1.877, 5.626, -8.798], [-2.005, 5.763, -8.8], [-9.573, 9.738, -8.774], [-1.952, 7.739, -7.517], [-5.744, 11.576, -7.52], [-5.766, 7.722, -7.486], [-1.93, 3.804, -7.49], [1.869, 3.715, -7.469], [-9.579, 11.577, -7.381], [-7.691, 7.693, -6.128], [-7.64, 11.551, -6.1], [-3.871, 3.837, -6.146], [-3.85, 7.708, -6.123], [-11.556, 11.531, -6.116], [-0.026, 3.835, -6.109], [-7.693, 9.616, -4.76], [-7.693, 13.462, -4.76], [-3.846, 5.77, -4.76], [-3.846, 9.616, -4.76], [0.0, 1.923, -4.76], [0.0, 5.77, -4.76], [-5.77, 5.77, -3.4], [-5.77, 9.616, -3.4], [-1.923, 1.923, -3.4], [-1.923, 5.77, -3.4], [-9.616, 9.616, -3.4], [-9.616, 13.462, -3.4], [-5.77, 7.693, -2.04], [-5.77, 11.539, -2.04], [-1.923, 3.846, -2.04], [-1.923, 7.693, -2.04], [-9.616, 11.539, -2.04], [1.923, 3.846, -2.04], [-3.846, 3.846, -0.68], [-3.846, 7.693, -0.68], [-11.539, 11.539, -0.68], [0.0, 3.846, -0.68], [-7.693, 7.693, -0.68], [-7.693, 11.539, -0.68], [-3.846, 5.77, 0.68], [-3.846, 9.616, 0.68], [0.0, 1.923, 0.68], [0.0, 5.77, 0.68], [-7.693, 9.616, 0.68], [-7.693, 13.462, 0.68], [-1.923, 1.923, 2.04], [-1.923, 5.77, 2.04], [-9.616, 9.616, 2.04], [-9.616, 13.462, 2.04], [-5.77, 5.77, 2.04], [-5.77, 9.616, 2.04], [-1.923, 3.846, 3.4], [-1.923, 7.693, 3.4], [-9.616, 11.539, 3.4], [1.923, 3.846, 3.4], [-5.77, 7.693, 3.4], [-5.77, 11.539, 3.4], [-11.539, 11.539, 4.76], [0.0, 3.846, 4.76], [-7.693, 7.693, 4.76], [-7.693, 11.539, 4.76], [-3.846, 3.846, 4.76], [-3.846, 7.693, 4.76], [0.021, 1.925, 6.148], [0.018, 5.768, 6.054], [-7.698, 9.609, 6.142], [-7.695, 13.472, 6.116], [-3.888, 5.778, 6.136], [-3.874, 9.604, 6.124], [-1.887, 5.784, 7.376], [1.892, 5.755, 7.445], [-9.577, 13.482, 7.528], [-5.784, 13.508, 7.483], [-5.839, 5.767, 7.536], [-5.778, 9.474, 7.518], [-1.934, 3.879, 8.711], [1.885, 3.891, 8.877], [-9.66, 11.574, 8.945], [-1.862, 7.629, 8.833], [-5.813, 11.516, 8.693], [-5.8, 7.555, 9.102], [-4.288, 9.667, 10.127], [-7.754, 15.7, 10.276], [-3.692, 6.863, 10.138], [-3.772, 4.16, 10.127], [-0.118, 3.689, 10.114], [-7.608, 11.687, 10.16], [-4.945, 12.752, 10.976], [-6.455, 7.888, 11.385], [-7.571, 13.623, 11.556], [-1.666, 5.29, 11.92], [1.622, 4.367, 12.017], [-5.116, 5.573, 12.19], [-9.598, 11.824, 12.199], [-3.428, 7.838, 12.316], [-6.658, 10.671, 12.078], [0.368, 7.014, 12.299], [-0.091, 2.185, 11.964], [-4.155, 10.235, 12.75], [3.551, 3.941, 13.903], [-3.247, 5.434, 14.318], [-0.1, 4.735, 14.165], [-7.484, 8.97, 14.262], [-6.978, 12.843, 14.105], [-2.466, 9.696, 14.591], [-5.37, 10.696, 14.748], [-1.208, 7.214, 14.567], [-1.755, 2.573, 14.463], [1.431, 2.312, 14.555], [-4.542, 7.926, 14.828], [-9.104, 11.161, 14.731], [-7.465, 11.154, 16.801], [-5.377, 12.872, 16.786], [-3.86, 10.47, 16.958], [-6.149, 8.87, 16.881], [-11.044, 11.295, 16.6], [-9.24, 13.328, 17.109], [-1.708, 4.903, 16.724], [0.214, 6.875, 17.094], [1.282, 4.343, 16.832], [-0.675, 2.376, 17.105], [-4.746, 5.582, 16.872], [-2.785, 7.464, 16.947], [-7.716, 8.86, 19.167], [-5.739, 10.768, 19.17], [-4.608, 8.015, 19.05], [-2.363, 9.619, 19.172], [-7.257, 13.107, 19.12], [-9.226, 11.167, 19.207], [-2.131, 2.777, 19.497], [-0.215, 4.647, 19.167], [0.919, 2.063, 19.375], [2.852, 3.96, 19.149], [-1.362, 7.173, 19.469], [-3.201, 5.276, 19.126]]}}, {"contact_face": "(110)", "contact_strains_percent": [3.0, -5.9], "area_angstrom2": 74.0, "formula": "Pt30Sc31Si83", "electron_barrier_eV": 0.25, "hole_barrier_eV": 0.87, "interface_energy_J_per_m2": 0.5, "rough_electron_barriers_at_the_semiconductors_upper_and_lower_faces_from_the_field_in_its_middle_eV": [0.37, 0.13], "k_mesh": [6, 2, 1], "largest_force_eV_per_angstrom": 0.099, "relaxation_settled": true, "thickest_mixed_layer_angstrom": 2.8, "contact_atoms": 61, "contact_atoms_over_3.6_angstrom_from_the_semiconductors": 36, "structure_from_the_learned_potential": {"lattice_angstrom": [[3.846, 3.846, 0.0], [-11.539, 7.693, 0.0], [-0.303, -0.19, 37.05]], "species": ["Sc", "Pt", "Sc", "Sc", "Pt", "Sc", "Sc", "Pt", "Pt", "Pt", "Si", "Pt", "Pt", "Sc", "Sc", "Pt", "Pt", "Pt", "Sc", "Sc", "Si", "Si", "Sc", "Sc", "Si", "Si", "Si", "Si", "Si", "Si", "Si", "Si", "Si", "Si", "Si", "Si", "Si", "Si", "Si", "Si", "Si", "Si", "Si", "Si", "Si", "Si", "Si", "Si", "Si", "Si", "Si", "Si", "Si", "Si", "Si", "Si", "Si", "Si", "Si", "Si", "Si", "Si", "Si", "Si", "Si", "Si", "Si", "Si", "Si", "Si", "Si", "Si", "Si", "Si", "Si", "Si", "Si", "Si", "Si", "Si", "Si", "Si", "Si", "Si", "Si", "Si", "Si", "Si", "Si", "Si", "Si", "Si", "Si", "Si", "Si", "Si", "Si", "Si", "Si", "Si", "Si", "Si", "Si", "Si", "Sc", "Sc", "Sc", "Sc", "Sc", "Pt", "Pt", "Pt", "Pt", "Pt", "Pt", "Pt", "Sc", "Pt", "Pt", "Sc", "Sc", "Sc", "Pt", "Sc", "Pt", "Pt", "Pt", "Pt", "Pt", "Sc", "Sc", "Sc", "Sc", "Sc", "Pt", "Pt", "Pt", "Pt", "Pt", "Sc", "Sc", "Sc", "Sc", "Sc"], "cartesian_positions_angstrom": [[-0.228, 3.812, -15.716], [-1.175, 6.94, -15.634], [-6.31, 5.658, -15.376], [-3.159, 5.029, -15.276], [-1.997, 1.659, -15.382], [-5.556, 10.103, -15.118], [-8.512, 10.637, -15.152], [-10.504, 8.847, -15.328], [-4.583, 7.627, -14.795], [-7.463, 8.072, -14.582], [-2.542, 7.4, -13.547], [-1.755, 3.688, -13.367], [1.182, 3.529, -13.236], [-0.16, 6.018, -13.274], [-0.476, 1.355, -13.038], [-4.071, 5.626, -12.678], [-7.242, 5.762, -12.705], [-7.579, 10.143, -12.5], [-9.133, 7.848, -12.38], [-5.612, 8.037, -12.282], [-0.546, 3.812, -11.32], [-2.995, 3.962, -11.27], [-5.875, 4.06, -10.917], [2.12, 3.601, -10.684], [-7.661, 6.326, -10.361], [-7.606, 9.126, -10.286], [-3.894, 6.022, -10.24], [-0.012, 1.79, -10.203], [0.002, 5.824, -10.185], [-5.704, 9.598, -8.96], [-5.807, 5.893, -8.842], [-1.968, 5.839, -8.83], [-9.567, 9.452, -8.812], [-1.903, 1.913, -8.775], [-5.79, 3.923, -7.491], [-5.714, 7.768, -7.466], [1.926, 3.779, -7.485], [-9.639, 7.58, -7.459], [-1.934, 3.879, -7.485], [3.837, 3.832, -6.111], [-3.829, 7.702, -6.099], [-7.676, 7.694, -6.136], [-0.007, 3.837, -6.132], [-3.859, 3.865, -6.133], [0.0, 1.923, -4.76], [-7.693, 5.77, -4.76], [-7.693, 9.616, -4.76], [0.0, 5.77, -4.76], [-3.846, 5.77, -4.76], [-5.77, 9.616, -3.4], [-1.923, 5.77, -3.4], [-5.77, 5.77, -3.4], [1.923, 1.923, -3.4], [-1.923, 1.923, -3.4], [-9.616, 7.693, -2.04], [-1.923, 7.693, -2.04], [-5.77, 7.693, -2.04], [1.923, 3.846, -2.04], [-1.923, 3.846, -2.04], [-3.846, 7.693, -0.68], [0.0, 3.846, -0.68], [-3.846, 3.846, -0.68], [-7.693, 7.693, -0.68], [3.846, 3.846, -0.68], [-7.693, 5.77, 0.68], [0.0, 5.77, 0.68], [-3.846, 5.77, 0.68], [-7.693, 9.616, 0.68], [0.0, 1.923, 0.68], [-1.923, 5.77, 2.04], [1.923, 1.923, 2.04], [-1.923, 1.923, 2.04], [-5.77, 5.77, 2.04], [-5.77, 9.616, 2.04], [-1.923, 7.693, 3.4], [1.923, 3.846, 3.4], [-1.923, 3.846, 3.4], [-5.77, 7.693, 3.4], [-9.616, 7.693, 3.4], [0.0, 3.846, 4.76], [-7.693, 7.693, 4.76], [3.846, 3.846, 4.76], [-3.846, 3.846, 4.76], [-3.846, 7.693, 4.76], [0.015, 5.768, 6.112], [-7.663, 9.618, 6.148], [-0.02, 1.924, 6.122], [-3.875, 5.768, 6.15], [-7.702, 5.767, 6.083], [-9.631, 9.605, 7.452], [-1.899, 5.785, 7.451], [-5.698, 9.617, 7.503], [-5.854, 5.748, 7.494], [-1.932, 1.913, 7.512], [-1.926, 3.88, 8.831], [1.928, 3.805, 8.859], [-5.763, 7.674, 8.853], [-9.557, 7.721, 8.871], [-1.964, 7.663, 8.89], [-3.864, 4.356, 10.18], [-7.644, 11.288, 10.207], [-7.629, 8.235, 10.208], [-3.909, 6.992, 10.186], [-0.02, 3.97, 10.217], [-2.045, 1.98, 11.358], [-1.68, 5.742, 11.654], [2.066, 2.151, 11.815], [-5.761, 9.966, 12.068], [-6.068, 5.366, 12.186], [0.054, 0.45, 12.48], [-4.384, 7.564, 12.42], [-3.787, 3.855, 12.498], [-7.463, 7.786, 12.5], [-0.193, 3.626, 12.544], [1.918, 3.485, 14.29], [-7.932, 5.718, 14.463], [0.159, 5.714, 14.536], [-2.056, 4.246, 14.673], [-7.067, 10.106, 14.556], [-2.922, 6.869, 14.588], [-9.146, 8.317, 14.674], [-0.377, 1.984, 14.781], [-4.957, 5.015, 14.759], [-5.992, 7.623, 14.777], [-7.609, 8.147, 17.122], [-4.53, 7.176, 17.049], [0.997, 1.116, 17.233], [-2.222, 1.914, 16.897], [-1.438, 6.413, 16.925], [-5.656, 9.996, 16.947], [-6.524, 5.346, 16.935], [2.81, 3.116, 16.83], [-0.287, 3.837, 17.336], [-3.428, 4.521, 16.974], [-7.935, 5.832, 19.207], [-4.966, 5.113, 19.313], [-7.093, 10.326, 19.348], [1.385, 3.073, 19.437], [-1.992, 4.664, 19.32], [-5.986, 7.745, 19.545], [-3.02, 7.065, 19.274], [-8.986, 8.331, 19.586], [-0.708, 1.244, 19.342], [0.278, 6.278, 19.384]]}, "structure_relaxed_in_r2scan": {"lattice_angstrom": [[3.846, 3.846, 0.0], [-11.539, 7.693, 0.0], [-0.29, -0.08, 37.05]], "species": ["Sc", "Pt", "Sc", "Sc", "Pt", "Sc", "Sc", "Pt", "Pt", "Pt", "Si", "Pt", "Pt", "Sc", "Sc", "Pt", "Pt", "Pt", "Sc", "Sc", "Si", "Si", "Sc", "Sc", "Si", "Si", "Si", "Si", "Si", "Si", "Si", "Si", "Si", "Si", "Si", "Si", "Si", "Si", "Si", "Si", "Si", "Si", "Si", "Si", "Si", "Si", "Si", "Si", "Si", "Si", "Si", "Si", "Si", "Si", "Si", "Si", "Si", "Si", "Si", "Si", "Si", "Si", "Si", "Si", "Si", "Si", "Si", "Si", "Si", "Si", "Si", "Si", "Si", "Si", "Si", "Si", "Si", "Si", "Si", "Si", "Si", "Si", "Si", "Si", "Si", "Si", "Si", "Si", "Si", "Si", "Si", "Si", "Si", "Si", "Si", "Si", "Si", "Si", "Si", "Si", "Si", "Si", "Si", "Si", "Sc", "Sc", "Sc", "Sc", "Sc", "Pt", "Pt", "Pt", "Pt", "Pt", "Pt", "Pt", "Sc", "Pt", "Pt", "Sc", "Sc", "Sc", "Pt", "Sc", "Pt", "Pt", "Pt", "Pt", "Pt", "Sc", "Sc", "Sc", "Sc", "Sc", "Pt", "Pt", "Pt", "Pt", "Pt", "Sc", "Sc", "Sc", "Sc", "Sc"], "cartesian_positions_angstrom": [[-0.181, 3.773, -15.659], [-1.281, 6.893, -15.574], [-6.305, 5.602, -15.368], [-3.183, 4.904, -15.258], [-1.968, 1.615, -15.357], [-5.511, 10.028, -15.14], [-8.464, 10.623, -15.161], [-10.43, 8.8, -15.227], [-4.526, 7.54, -14.791], [-7.427, 8.028, -14.62], [-2.518, 7.373, -13.45], [-1.743, 3.649, -13.328], [1.232, 3.449, -13.186], [-0.164, 5.947, -13.223], [-0.485, 1.328, -12.988], [-4.083, 5.576, -12.636], [-7.232, 5.753, -12.684], [-7.542, 10.1, -12.495], [-9.132, 7.846, -12.478], [-5.583, 8.042, -12.305], [-0.551, 3.794, -11.276], [-2.977, 3.95, -11.241], [-5.879, 4.046, -10.847], [2.128, 3.612, -10.639], [-7.653, 6.404, -10.368], [-7.605, 9.073, -10.283], [-3.937, 6.076, -10.239], [0.014, 1.761, -10.199], [-0.004, 5.825, -10.181], [-5.693, 9.59, -8.977], [-5.826, 5.905, -8.815], [-1.994, 5.797, -8.842], [-9.564, 9.435, -8.8], [-1.908, 1.918, -8.774], [-5.799, 3.896, -7.499], [-5.719, 7.779, -7.46], [1.93, 3.777, -7.483], [-9.638, 7.565, -7.456], [-1.936, 3.866, -7.464], [3.837, 3.842, -6.109], [-3.831, 7.697, -6.101], [-7.68, 7.693, -6.132], [0.0, 3.836, -6.13], [-3.872, 3.86, -6.132], [0.0, 1.923, -4.76], [-7.693, 5.77, -4.76], [-7.693, 9.616, -4.76], [0.0, 5.77, -4.76], [-3.846, 5.77, -4.76], [-5.77, 9.616, -3.4], [-1.923, 5.77, -3.4], [-5.77, 5.77, -3.4], [1.923, 1.923, -3.4], [-1.923, 1.923, -3.4], [-9.616, 7.693, -2.04], [-1.923, 7.693, -2.04], [-5.77, 7.693, -2.04], [1.923, 3.846, -2.04], [-1.923, 3.846, -2.04], [-3.846, 7.693, -0.68], [0.0, 3.846, -0.68], [-3.846, 3.846, -0.68], [-7.693, 7.693, -0.68], [3.846, 3.846, -0.68], [-7.693, 5.77, 0.68], [0.0, 5.77, 0.68], [-3.846, 5.77, 0.68], [-7.693, 9.616, 0.68], [0.0, 1.923, 0.68], [-1.923, 5.77, 2.04], [1.923, 1.923, 2.04], [-1.923, 1.923, 2.04], [-5.77, 5.77, 2.04], [-5.77, 9.616, 2.04], [-1.923, 7.693, 3.4], [1.923, 3.846, 3.4], [-1.923, 3.846, 3.4], [-5.77, 7.693, 3.4], [-9.616, 7.693, 3.4], [0.0, 3.846, 4.76], [-7.693, 7.693, 4.76], [3.846, 3.846, 4.76], [-3.846, 3.846, 4.76], [-3.846, 7.693, 4.76], [0.014, 5.762, 6.124], [-7.672, 9.615, 6.15], [-0.018, 1.926, 6.116], [-3.866, 5.769, 6.157], [-7.688, 5.77, 6.075], [-9.638, 9.617, 7.457], [-1.901, 5.777, 7.472], [-5.695, 9.612, 7.482], [-5.842, 5.756, 7.499], [-1.922, 1.906, 7.523], [-1.917, 3.874, 8.849], [1.932, 3.8, 8.884], [-5.758, 7.686, 8.849], [-9.552, 7.717, 8.838], [-1.96, 7.666, 8.896], [-3.857, 4.39, 10.191], [-7.615, 11.263, 10.212], [-7.642, 8.236, 10.185], [-3.912, 6.96, 10.191], [-0.014, 4.102, 10.237], [-2.056, 2.056, 11.51], [-1.668, 5.804, 11.746], [2.06, 2.206, 11.782], [-5.804, 9.856, 12.163], [-6.193, 5.345, 12.189], [0.108, 0.496, 12.455], [-4.359, 7.427, 12.463], [-3.824, 3.95, 12.527], [-7.582, 7.7, 12.468], [-0.143, 3.713, 12.563], [1.962, 3.506, 14.266], [-7.942, 5.681, 14.491], [0.176, 5.725, 14.586], [-2.054, 4.26, 14.67], [-7.05, 10.207, 14.608], [-2.864, 6.936, 14.673], [-9.135, 8.376, 14.681], [-0.386, 2.006, 14.786], [-4.935, 5.146, 14.72], [-6.058, 7.668, 14.756], [-7.606, 8.183, 17.143], [-4.515, 7.357, 17.002], [0.974, 1.2, 17.21], [-2.206, 1.955, 16.95], [-1.428, 6.421, 16.998], [-5.65, 10.049, 16.97], [-6.468, 5.463, 16.961], [2.816, 3.167, 16.87], [-0.303, 3.875, 17.35], [-3.437, 4.566, 16.967], [-7.938, 5.848, 19.21], [-4.98, 5.115, 19.293], [-7.083, 10.376, 19.336], [1.433, 3.191, 19.431], [-2.037, 4.642, 19.368], [-6.001, 7.782, 19.573], [-3.052, 7.078, 19.282], [-8.998, 8.398, 19.581], [-0.642, 1.352, 19.408], [0.214, 6.264, 19.43]]}}, {"contact_face": "(100)", "contact_strains_percent": [4.7, 4.7], "area_angstrom2": 59.2, "formula": "Pt25Sc22Si63", "electron_barrier_eV": 0.22, "hole_barrier_eV": 0.9, "interface_energy_J_per_m2": 0.44, "rough_electron_barriers_at_the_semiconductors_upper_and_lower_faces_from_the_field_in_its_middle_eV": [0.3, 0.13], "depth_of_the_deepest_atom_whose_bonding_differs_from_the_bulks_angstrom": 4.1, "k_mesh": [4, 4, 1], "largest_force_eV_per_angstrom": 0.101, "relaxation_settled": true, "thickest_mixed_layer_angstrom": 0.9, "contact_atoms": 47, "contact_atoms_over_3.6_angstrom_from_the_semiconductors": 25, "structure_from_the_learned_potential": {"lattice_angstrom": [[7.693, 0.0, 0.0], [0.0, 7.693, 0.0], [-1.8, 3.383, 34.996]], "species": ["Pt", "Pt", "Pt", "Pt", "Pt", "Sc", "Sc", "Sc", "Sc", "Sc", "Pt", "Pt", "Pt", "Pt", "Pt", "Si", "Si", "Si", "Si", "Sc", "Si", "Si", "Si", "Si", "Si", "Si", "Si", "Si", "Si", "Si", "Si", "Si", "Si", "Si", "Si", "Si", "Si", "Si", "Si", "Si", "Si", "Si", "Si", "Si", "Si", "Si", "Si", "Si", "Si", "Si", "Si", "Si", "Si", "Si", "Si", "Si", "Si", "Si", "Si", "Si", "Si", "Si", "Si", "Si", "Si", "Si", "Si", "Si", "Si", "Si", "Si", "Si", "Si", "Si", "Si", "Si", "Sc", "Si", "Si", "Si", "Pt", "Pt", "Pt", "Pt", "Pt", "Sc", "Sc", "Sc", "Sc", "Sc", "Pt", "Pt", "Pt", "Pt", "Pt", "Sc", "Sc", "Sc", "Sc", "Sc", "Pt", "Pt", "Pt", "Pt", "Pt", "Sc", "Sc", "Sc", "Sc", "Sc"], "cartesian_positions_angstrom": [[0.608, 0.042, -14.642], [1.896, 4.723, -14.629], [4.86, 6.072, -14.567], [6.268, 3.21, -14.55], [3.346, 1.628, -14.392], [7.232, 5.595, -13.276], [0.824, 2.413, -13.102], [4.062, 3.944, -12.897], [2.806, 6.955, -12.77], [5.541, 1.054, -12.507], [1.601, 4.625, -11.7], [0.331, 7.658, -11.694], [6.574, 3.615, -11.499], [2.771, 1.67, -11.371], [5.351, 6.278, -11.349], [4.515, 2.859, -10.337], [3.574, 5.076, -10.322], [7.649, 1.842, -10.289], [7.594, 5.698, -10.314], [3.882, 0.066, -9.497], [1.915, 2.017, -9.027], [5.739, 5.704, -8.866], [1.8, 5.737, -8.881], [5.92, 1.906, -8.706], [1.886, 0.064, -7.561], [1.945, 3.842, -7.505], [5.751, 7.617, -7.429], [5.809, 3.846, -7.411], [3.851, 3.844, -6.124], [3.794, -0.0, -6.126], [0.046, 3.85, -6.103], [0.009, 0.003, -6.128], [3.846, 5.77, -4.76], [3.846, 1.923, -4.76], [0.0, 5.77, -4.76], [0.0, 1.923, -4.76], [5.77, 1.923, -3.4], [5.77, 5.77, -3.4], [1.923, 1.923, -3.4], [1.923, 5.77, -3.4], [5.77, 3.846, -2.04], [5.77, 7.693, -2.04], [1.923, 3.846, -2.04], [1.923, 7.693, -2.04], [0.0, 0.0, -0.68], [0.0, 3.846, -0.68], [3.846, 0.0, -0.68], [3.846, 3.846, -0.68], [0.0, 1.923, 0.68], [0.0, 5.77, 0.68], [3.846, 1.923, 0.68], [3.846, 5.77, 0.68], [1.923, 5.77, 2.04], [1.923, 1.923, 2.04], [5.77, 5.77, 2.04], [5.77, 1.923, 2.04], [1.923, 7.693, 3.4], [1.923, 3.846, 3.4], [5.77, 7.693, 3.4], [5.77, 3.846, 3.4], [3.846, 3.846, 4.76], [3.846, 0.0, 4.76], [0.0, 3.846, 4.76], [0.0, 0.0, 4.76], [3.843, 5.773, 6.09], [3.845, 1.907, 6.158], [7.678, 5.774, 6.105], [7.712, 1.926, 6.135], [1.922, 5.777, 7.41], [5.75, 5.807, 7.446], [5.782, 1.863, 7.508], [1.932, 1.854, 7.545], [5.745, 3.876, 8.786], [1.962, 3.922, 8.838], [1.824, 7.532, 8.965], [5.792, 7.59, 8.985], [7.702, 1.942, 9.506], [0.051, 4.64, 10.148], [3.792, 0.294, 10.126], [3.885, 4.086, 10.207], [7.634, 7.025, 10.399], [6.064, 3.436, 11.314], [4.745, 6.125, 11.361], [1.992, 5.002, 11.501], [3.328, 2.158, 11.539], [5.675, 0.938, 12.369], [2.361, 7.417, 12.532], [0.832, 2.7, 12.658], [7.143, 5.733, 12.792], [4.044, 4.224, 13.156], [0.093, 0.424, 14.268], [6.408, 3.444, 14.353], [4.753, 6.692, 14.307], [1.602, 4.822, 14.446], [3.027, 1.85, 14.393], [6.947, 5.784, 15.837], [3.91, 4.158, 16.108], [0.857, 2.608, 15.879], [5.435, 1.199, 15.686], [2.374, 7.191, 15.74], [1.563, 4.955, 17.438], [6.314, 3.509, 17.401], [3.175, 1.75, 17.368], [0.078, 0.355, 17.382], [4.625, 6.545, 17.398], [6.954, 5.791, 18.908], [3.979, 4.168, 19.218], [0.961, 2.682, 18.96], [5.489, 1.161, 18.783], [2.32, 7.209, 18.908]]}, "structure_relaxed_in_r2scan": {"lattice_angstrom": [[7.693, 0.0, 0.0], [0.0, 7.693, 0.0], [-1.767, 3.365, 35.031]], "species": ["Pt", "Pt", "Pt", "Pt", "Pt", "Sc", "Sc", "Sc", "Sc", "Sc", "Pt", "Pt", "Pt", "Pt", "Pt", "Si", "Si", "Si", "Si", "Sc", "Si", "Si", "Si", "Si", "Si", "Si", "Si", "Si", "Si", "Si", "Si", "Si", "Si", "Si", "Si", "Si", "Si", "Si", "Si", "Si", "Si", "Si", "Si", "Si", "Si", "Si", "Si", "Si", "Si", "Si", "Si", "Si", "Si", "Si", "Si", "Si", "Si", "Si", "Si", "Si", "Si", "Si", "Si", "Si", "Si", "Si", "Si", "Si", "Si", "Si", "Si", "Si", "Si", "Si", "Si", "Si", "Sc", "Si", "Si", "Si", "Pt", "Pt", "Pt", "Pt", "Pt", "Sc", "Sc", "Sc", "Sc", "Sc", "Pt", "Pt", "Pt", "Pt", "Pt", "Sc", "Sc", "Sc", "Sc", "Sc", "Pt", "Pt", "Pt", "Pt", "Pt", "Sc", "Sc", "Sc", "Sc", "Sc"], "cartesian_positions_angstrom": [[0.475, 0.056, -14.697], [1.865, 4.668, -14.617], [4.822, 6.103, -14.568], [6.335, 3.263, -14.62], [3.336, 1.621, -14.441], [7.232, 5.586, -13.272], [0.83, 2.4, -13.139], [4.08, 3.932, -12.945], [2.748, 6.948, -12.801], [5.503, 1.073, -12.556], [1.632, 4.559, -11.699], [0.265, 7.713, -11.742], [6.573, 3.625, -11.498], [2.692, 1.623, -11.323], [5.356, 6.326, -11.356], [4.466, 2.833, -10.344], [3.621, 5.068, -10.315], [7.7, 1.87, -10.308], [7.606, 5.71, -10.38], [3.905, 0.065, -9.494], [1.918, 2.017, -8.973], [5.776, 5.702, -8.89], [1.806, 5.752, -8.917], [5.939, 1.9, -8.742], [1.877, 0.072, -7.545], [1.949, 3.858, -7.511], [5.759, 7.602, -7.423], [5.808, 3.849, -7.441], [3.855, 3.848, -6.129], [3.797, -0.007, -6.125], [0.041, 3.85, -6.114], [0.006, -0.002, -6.12], [3.846, 5.77, -4.76], [3.846, 1.923, -4.76], [0.0, 5.77, -4.76], [0.0, 1.923, -4.76], [5.77, 1.923, -3.4], [5.77, 5.77, -3.4], [1.923, 1.923, -3.4], [1.923, 5.77, -3.4], [5.77, 3.846, -2.04], [5.77, 7.693, -2.04], [1.923, 3.846, -2.04], [1.923, 7.693, -2.04], [0.0, 0.0, -0.68], [0.0, 3.846, -0.68], [3.846, 0.0, -0.68], [3.846, 3.846, -0.68], [0.0, 1.923, 0.68], [0.0, 5.77, 0.68], [3.846, 1.923, 0.68], [3.846, 5.77, 0.68], [1.923, 5.77, 2.04], [1.923, 1.923, 2.04], [5.77, 5.77, 2.04], [5.77, 1.923, 2.04], [1.923, 7.693, 3.4], [1.923, 3.846, 3.4], [5.77, 7.693, 3.4], [5.77, 3.846, 3.4], [3.846, 3.846, 4.76], [3.846, 0.0, 4.76], [0.0, 3.846, 4.76], [0.0, 0.0, 4.76], [3.855, 5.771, 6.096], [3.855, 1.911, 6.156], [7.681, 5.778, 6.112], [7.728, 1.927, 6.135], [1.933, 5.807, 7.42], [5.758, 5.823, 7.463], [5.796, 1.855, 7.503], [1.952, 1.863, 7.558], [5.73, 3.869, 8.775], [1.924, 3.957, 8.87], [1.84, 7.559, 8.975], [5.807, 7.602, 9.008], [7.708, 1.955, 9.523], [-0.05, 4.711, 10.123], [3.802, 0.268, 10.135], [3.897, 4.111, 10.218], [7.671, 7.084, 10.452], [6.028, 3.408, 11.319], [4.664, 6.098, 11.436], [1.905, 4.884, 11.452], [3.273, 2.153, 11.5], [5.62, 0.929, 12.436], [2.333, 7.35, 12.534], [0.787, 2.618, 12.696], [7.095, 5.711, 12.785], [3.99, 4.165, 13.148], [0.093, 0.368, 14.307], [6.339, 3.444, 14.379], [4.81, 6.54, 14.37], [1.605, 4.957, 14.394], [3.045, 1.834, 14.378], [7.012, 5.769, 15.862], [3.951, 4.186, 16.085], [0.874, 2.644, 15.848], [5.44, 1.152, 15.702], [2.412, 7.242, 15.767], [1.626, 4.948, 17.421], [6.308, 3.42, 17.371], [3.149, 1.878, 17.398], [0.067, 0.383, 17.42], [4.666, 6.524, 17.397], [6.969, 5.764, 18.891], [3.958, 4.188, 19.204], [0.911, 2.66, 18.987], [5.455, 1.149, 18.794], [2.337, 7.235, 18.903]]}}], "notes_on_the_results": {"notes": ["in 3 of its 4 cells the two crystals have mixed, so the interface isn't abrupt: the barrier there is that of the mixed layer found, and not of the contact's own crystal and face, and the interface energy includes the heat of that reaction, as far as this thin cell and short search let it go", "the search could add or remove atoms at the chemical potentials given, as if from a reservoir, and the interface energy includes what that gained; had the two crystals been their only source, with pure elements left over, the same cells would give 0.71 J/m², or less if those elements reacted in turn"]}, "run_times": ["structure search with the learned potential PET-MAD, 5 runs (110 to 175 atoms): 454 to 850 s each on 16 vCPUs (AMD EPYC, Intel Xeon).", "r²SCAN relaxation in our DFT code, 4 runs (110 to 175 atoms): 84 to 390 s each on 16 vCPUs (AMD EPYC, Intel Xeon).", "r²SCAN single point in our DFT code (173 atoms): 812 s on 16 vCPUs (Intel Xeon).", "r²SCAN single point in our DFT code, 3 runs (110 to 175 atoms): 75 to 187 s each on 16 vCPUs (AMD EPYC)."]}